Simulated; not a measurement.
{"material": "Al0.75Sc0.25N with Zn on 8.33% of the cation sites and Si on 8.33% of the cation sites, stress-free", "wanted": "its permittivity, stiffness and piezoelectric constants", "series": ["Wurtzites with 4 Zn on cation sites and 4 Si on cation sites, in a cell of 48 formula units, stress-free: the host changes", "Al0.75Sc0.25N with 4 X on cation sites and 4 Si on cation sites, in a cell of 48 formula units, stress-free: the element X changes", "Al0.75Sc0.25N with 4 Zn on cation sites and 4 X on cation sites, in a cell of 48 formula units, stress-free: the element X changes", "Al0.75Sc0.25N with n Zn on cation sites and n Si on cation sites, in a cell of 48 formula units, stress-free: the number n changes"], "method": "Plane-wave PAW DFT in our DFT code, at 0 K, in a neutral periodic cell of 48 formula units, Al28Sc12Si4Zn4N48, with a smooth cutoff centred at 570 eV (510 in HSE06). Structures were searched with the learned potential PET-MAD, and relaxed on the forces of r²SCAN+rVV10. The cations are in one fixed quasi-random arrangement. The cell's a and c are relaxed, and it keeps its hexagonal shape. Values in r²SCAN, PBEsol, LDA and HSE06 are each relaxed again in that functional, on its own lattice. Gaps are between the last filled and the first empty level on four k-points that include Γ, after a search for lower electronic states. Optical permittivities and Born charges are by perturbation theory, on k-points that our DFT code refines. The ions' harmonic response, the stiffness and the Berry phases are by finite differences on the k-point (¼, ¼, ¼), and in HSE06 on those four points.", "definitions": "Permittivities are relative and at fixed strain, stiffnesses are at fixed field, and piezoelectric constants are the proper ones. All are those of one domain, with no part from moving walls, hopping defects or a change of phase. Axis 3 is c, from a cation to the anion that it bonds along c, and the tensors are averaged about it. d33f = e33/C33 and e31f = e31 − e33·C13/C33 are a clamped film's, kt² = e33²/(e33² + ε₀·ε33·C33), and the sound speed is the longitudinal one at open circuit. The effective polar frequency is that at which one vibration with all the Born charges' strength would give the ions' part of the permittivity. The shifts are means along axis 3, for a field or a strain along it, and linearity is tested only there. Coordinations are Hoppe's effective ones.", "known_errors": ["Mean errors of r²SCAN+rVV10 against measurements at room temperature, with marks that were set beforehand: undoped wurtzites' stiffness, 5% on 15 values (mark 10%); undoped wurtzites' piezoelectric constants, 17% on 6 values (mark 20%); undoped wurtzites' static permittivity, 8% on 5 values (mark 15%); AlScN's stiffness, 5% on 14 values (mark 10%) and 8% on 6 changes with doping (mark 50%); AlScN's piezoelectric constants e, 10% on 11 values (mark 20%) and 22% on 2 changes with doping (mark 50%); AlScN's piezoelectric constants d, 13% on 7 values (mark 30%); d33 in wurtzite alloys other than AlScN, 57% on 4 values (mark 30%), which misses; their gain in d33, 37% on 6 changes with doping (mark 50%); AlN alloys' coupling, 36% on 7 values (mark 30%) and 65% on 2 changes with doping (mark 50%), which misses; AlN alloys' sound speed, 6% on 5 values (mark 7%) and 20% on 3 changes with doping (mark 50%); AlN alloys' static permittivity, 19% on 8 values (mark 20%); wurtzites' optical permittivity, 12% on 11 values (mark 10%) and 37% on 5 changes with doping (mark 50%), which misses.", "For AlN and its alloys alone, the sizes were off by these amounts: static permittivity −35 to +15% (9 values); constants e −13 to +24% (14 values); constants d −22 to +28% (9 values); coupling −4 to +94% (7 values); stiffness −16 to +14% (19 values); optical permittivity −6 to −3% (3 values).", "Most alloys' measured values are films' or resonators', and laboratories differ by up to about half, so that error may not all be the method's. Strained films, GaN's piezoelectric constants and hosts other than AlN, GaN and ZnO weren't checked against measurements.", "Against denser k-meshes, in three alloys, the semilocal permittivities, stiffnesses and e33 moved by 0.2% at most, and the shears' e by under 2%.", "In 8 polar cells VASP, along our DFT code's patterns of shifts, differed on average by 12.6% in the ions' part of ε33, 1.2% in e33 and 0.3% in C33.", "In 12 nitride alloys, the standard deviation between two or three quasi-random arrangements was 0 to 8% in e33, 1 to 12% in d33f and 0 to 5% in ε33."], "phases": {"wurtzite": {"static_permittivity_33": {"r²SCAN+rVV10": 12.7, "r²SCAN": 12.75, "PBEsol": 13.58, "LDA": 13.31, "HSE06": 12.58}, "static_permittivity_11": {"r²SCAN+rVV10": 9.52, "r²SCAN": 9.57, "PBEsol": 10.09, "LDA": 9.88, "HSE06": 9.33}, "optical_permittivity_33": {"r²SCAN+rVV10": 5.19, "r²SCAN": 5.17, "PBEsol": 5.69, "LDA": 5.62, "HSE06": 4.93}, "optical_permittivity_11": {"r²SCAN+rVV10": 4.96, "r²SCAN": 4.94, "PBEsol": 5.4, "LDA": 5.34, "HSE06": 4.72}, "e33_C_per_m2": {"r²SCAN+rVV10": 2.13, "r²SCAN": 2.05, "PBEsol": 2.24, "LDA": 2.36, "HSE06": 2.13}, "e31_C_per_m2": {"r²SCAN+rVV10": -0.68, "r²SCAN": -0.65, "PBEsol": -0.71, "LDA": -0.75, "HSE06": -0.67}, "e15_C_per_m2": {"r²SCAN+rVV10": -0.3, "r²SCAN": -0.28, "PBEsol": -0.31, "LDA": -0.33, "HSE06": -0.29}, "d33_pm_per_V": {"r²SCAN+rVV10": 13.3, "r²SCAN": 12.5, "PBEsol": 16.2, "LDA": 16.9, "HSE06": 13.4}, "d31_pm_per_V": {"r²SCAN+rVV10": -5.1, "r²SCAN": -4.7, "PBEsol": -6.1, "LDA": -6.4, "HSE06": -5.0}, "d15_pm_per_V": {"r²SCAN+rVV10": -3.0, "r²SCAN": -2.9, "PBEsol": -3.4, "LDA": -3.4, "HSE06": -2.9}, "d33f_pm_per_V": {"r²SCAN+rVV10": 8.32, "r²SCAN": 7.98, "PBEsol": 9.65, "LDA": 9.83, "HSE06": 8.41}, "e31f_C_per_m2": {"r²SCAN+rVV10": -1.74, "r²SCAN": -1.64, "PBEsol": -1.91, "LDA": -2.06, "HSE06": -1.73}, "thickness_coupling_kt2_percent": {"r²SCAN+rVV10": 13.6, "r²SCAN": 12.6, "PBEsol": 15.3, "LDA": 16.5, "HSE06": 13.9}, "C33_GPa": {"r²SCAN+rVV10": 256, "r²SCAN": 257, "PBEsol": 233, "LDA": 240, "HSE06": 253}, "C11_GPa": {"r²SCAN+rVV10": 322, "r²SCAN": 321, "PBEsol": 304, "LDA": 319, "HSE06": 324}, "C12_GPa": {"r²SCAN+rVV10": 148, "r²SCAN": 144, "PBEsol": 144, "LDA": 154, "HSE06": 145}, "C13_GPa": {"r²SCAN+rVV10": 127, "r²SCAN": 124, "PBEsol": 125, "LDA": 134, "HSE06": 126}, "C44_GPa": {"r²SCAN+rVV10": 99, "r²SCAN": 99, "PBEsol": 92, "LDA": 96, "HSE06": 101}, "sound_speed_along_c_km_per_s": {"r²SCAN+rVV10": 9.05, "r²SCAN": 9.05, "PBEsol": 8.73, "LDA": 8.82, "HSE06": 9.04}, "gap_eV": {"r²SCAN+rVV10": 2.82, "r²SCAN": 2.84, "PBEsol": 2.46, "LDA": 2.42, "HSE06": 3.84}, "lattice_constants_A": {"r²SCAN+rVV10": [3.217, 5.005], "r²SCAN": [3.221, 5.018], "PBEsol": [3.222, 5.0], "LDA": [3.197, 4.952], "HSE06": [3.22, 5.005]}, "what_explains_them_in_r²SCAN+rVV10": {"c_over_a": 1.556, "mean_u": 0.3903, "least_and_most_buckling_of_a_column_A": [0.33, 0.66], "volume_per_cation_site_A3": 22.44, "density_g_per_cm3": 3.61, "by_element": {"Al": {"coordination": 3.9, "bond_A": 1.895, "bader_charge_e": 2.5, "born_charge_11_33_e": [2.62, 2.74], "shift_against_N_pm_per_MV_per_cm": 0.27, "shift_against_N_pm_per_percent_of_strain": 1.01}, "Si": {"coordination": 3.9, "bond_A": 1.778, "bader_charge_e": 3.14, "born_charge_11_33_e": [3.22, 3.32], "shift_against_N_pm_per_MV_per_cm": 0.18, "shift_against_N_pm_per_percent_of_strain": 0.51}, "Sc": {"coordination": 3.9, "bond_A": 2.075, "bader_charge_e": 1.89, "born_charge_11_33_e": [3.03, 3.32], "shift_against_N_pm_per_MV_per_cm": 0.48, "shift_against_N_pm_per_percent_of_strain": 2.27}, "Zn": {"coordination": 3.9, "bond_A": 2.039, "bader_charge_e": 1.09, "born_charge_11_33_e": [1.85, 1.96], "shift_against_N_pm_per_MV_per_cm": 0.3, "shift_against_N_pm_per_percent_of_strain": 0.99}, "N": {"coordination": 3.6, "bond_A": 1.915, "bader_charge_e": -2.28, "born_charge_11_33_e": [-2.71, -2.87]}}, "largest_shear_stress_that_the_held_shape_leaves_GPa": 0.6, "effective_polar_frequency_11_33_per_cm": [606, 500], "ions'_part_of_the_permittivity_33": {"linear": 7.52, "between fields of ±1 MV/cm": 7.51}, "with_the_ions_clamped": {"e33_C_per_m2": -0.57, "C33_GPa": 399}, "ions'_part_of_e33_C_per_m2": {"linear": 2.69, "between strains of ±0.5%": 2.7}}}}, "changes": {"from": "AlN with Sc on 25% of the cation sites, stress-free", "the wurtzite phase's static permittivity along c": {"r²SCAN+rVV10": 0.73, "r²SCAN": 0.77, "PBEsol": 0.78, "LDA": 0.73, "HSE06": 0.72, "methods_agree_on_the_sign": "yes"}, "the wurtzite phase's e33, in C/m²": {"r²SCAN+rVV10": -0.12, "r²SCAN": -0.12, "PBEsol": -0.12, "LDA": -0.13, "HSE06": -0.14, "methods_agree_on_the_sign": "yes"}, "the wurtzite phase's d33 with its plane clamped, in pm/V": {"r²SCAN+rVV10": -0.74, "r²SCAN": -0.68, "PBEsol": -0.9, "LDA": -1.01, "HSE06": -0.79, "methods_agree_on_the_sign": "yes"}, "the wurtzite phase's thickness coupling kt², in %": {"r²SCAN+rVV10": -2.5, "r²SCAN": -2.4, "PBEsol": -2.7, "LDA": -3.0, "HSE06": -2.7, "methods_agree_on_the_sign": "yes"}, "the wurtzite phase's C33, in GPa": {"r²SCAN+rVV10": 8, "r²SCAN": 6, "PBEsol": 9, "LDA": 10, "HSE06": 7, "methods_agree_on_the_sign": "yes"}}, "r²SCAN+rVV10_structure_of_the_wurtzite_phase": {"cell_A": [[9.652, 0.0, 0.0], [0.0, 11.145, 0.0], [0.0, 0.0, 10.011]], "fractional_positions": {"Al": "0.0009 0.0034 0.0015; 0.1614 0.2480 0.0006; 0.0000 0.1646 0.2498; 0.1591 0.4086 0.2460; 0.9960 0.0002 0.5016; 0.9911 0.1692 0.7525; 0.9979 0.4972 0.9950; 0.1579 0.9203 0.2592; 0.9943 0.4953 0.5031; 0.1563 0.7520 0.5071; 0.9901 0.6648 0.7473; 0.1597 0.9203 0.7487; 0.3279 0.1736 0.2616; 0.5012 0.4118 0.2615; 0.5079 0.2523 0.5001; 0.3301 0.4967 0.0060; 0.5016 0.7472 0.9952; 0.5102 0.9194 0.2573; 0.5147 0.7476 0.5052; 0.5090 0.9119 0.7479; 0.8376 0.2474 0.0002; 0.6689 0.1623 0.2587; 0.8316 0.2535 0.5025; 0.6721 0.1660 0.7506; 0.8389 0.7499 0.9966; 0.8379 0.9201 0.2517; 0.6775 0.5034 0.5024; 0.8394 0.9160 0.7501", "Si": "0.1529 0.2545 0.5019; 0.1551 0.4136 0.7536; 0.8385 0.4160 0.7577; 0.6823 0.6723 0.7576", "Sc": "0.1549 0.7506 0.9936; 0.3312 0.9976 0.0103; 0.5016 0.2550 0.0050; 0.3367 0.9930 0.4820; 0.3297 0.1618 0.7362; 0.5021 0.4208 0.7392; 0.3336 0.6749 0.2492; 0.3205 0.4972 0.4839; 0.3301 0.6696 0.7387; 0.6734 0.9951 0.9874; 0.8342 0.4148 0.2452; 0.6728 0.6706 0.2445", "Zn": "0.0017 0.6673 0.2555; 0.6758 0.9991 0.5057; 0.6643 0.5013 0.9975; 0.8375 0.7516 0.4954", "N": "0.0031 0.0057 0.1918; 0.1638 0.2463 0.1910; 0.0062 0.1712 0.4473; 0.1412 0.3982 0.4374; 0.9984 0.0089 0.6909; 0.1430 0.2652 0.6826; 0.9999 0.1682 0.9403; 0.1624 0.4121 0.9306; 0.0127 0.4940 0.1778; 0.1674 0.7667 0.1946; 0.0137 0.6520 0.4585; 0.1499 0.9115 0.4468; 0.9974 0.4872 0.7010; 0.1460 0.7566 0.7014; 0.9840 0.6521 0.9325; 0.1567 0.9275 0.9348; 0.3333 0.0063 0.2302; 0.4979 0.2465 0.2175; 0.3160 0.1906 0.4604; 0.5125 0.4174 0.4598; 0.3361 0.9801 0.6936; 0.5129 0.2432 0.6894; 0.3219 0.1721 0.9417; 0.4859 0.4242 0.9378; 0.3295 0.4837 0.2063; 0.5017 0.7661 0.1810; 0.3344 0.6812 0.4712; 0.5128 0.9026 0.4424; 0.2989 0.4862 0.6917; 0.5306 0.7420 0.6965; 0.3391 0.6575 0.9514; 0.4951 0.9041 0.9334; 0.6682 0.0030 0.1980; 0.8344 0.2359 0.1894; 0.6710 0.1766 0.4459; 0.8340 0.4156 0.4541; 0.6733 0.0003 0.7159; 0.8323 0.2635 0.6957; 0.6789 0.1755 0.9363; 0.8431 0.4080 0.9315; 0.6522 0.4918 0.1956; 0.8422 0.7638 0.1812; 0.6630 0.6583 0.4474; 0.8450 0.9227 0.4368; 0.7000 0.5131 0.7009; 0.8284 0.7490 0.7047; 0.6705 0.6760 0.9328; 0.8549 0.9103 0.9373"}}, "run_times": ["one phase's search with PET-MAD, and its r²SCAN+rVV10 relaxations in our DFT code, 2 runs (96 atoms): 362 to 390 s each on 8 vCPUs (Intel Xeon).", "r²SCAN+rVV10 relaxations and responses to fields and strains, for 1 phase, in our DFT code (96 atoms): 667 s on 16 vCPUs (AMD EPYC).", "the phases relaxed again in r²SCAN, in our DFT code, with steps from PET-MAD (96 atoms): 62 s on 8 vCPUs (Intel Xeon).", "r²SCAN relaxations and responses to fields and strains, for 1 phase, in our DFT code (96 atoms): 385 s on 16 vCPUs (AMD EPYC).", "the phases relaxed again in PBEsol, in our DFT code, with steps from PET-MAD (96 atoms): 68 s on 8 vCPUs (Intel Xeon).", "PBEsol relaxations and responses to fields and strains, for 1 phase, in our DFT code (96 atoms): 1,281 s on 16 vCPUs (Intel Xeon).", "the phases relaxed again in LDA, in our DFT code, with steps from PET-MAD (96 atoms): 81 s on 8 vCPUs (Intel Xeon).", "LDA relaxations and responses to fields and strains, for 1 phase, in our DFT code (96 atoms): 335 s on 16 vCPUs (AMD EPYC).", "HSE06 relaxations and responses to fields and strains, for 1 phase, in our DFT code (96 atoms): 4,132 s on 16 vCPUs (AMD EPYC)."]}